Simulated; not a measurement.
{"material": "amorphous Zr₀.₇Si₀.₃O₂ on GaN", "family": "amorphous insulators on GaN and silicon carbide", "design": {"channel": "GaN", "host": "Zr", "guest": "Si", "share": 0.3, "nitrogen": 0}, "what": "band alignment of amorphous Zr₀.₇Si₀.₃O₂ on GaN(0001)", "method": "The line-up is the mean of 10 stacks in r²SCAN, and the insulator's edges are the median of 6 vibrating cells in dielectric-dependent PBE0. All were quenched with the learned potential PET-MAD. The channel's edges are HSE06's, with spin–orbit coupling. The code is our DFT code, but for the channel's lattice and spin–orbit shift and the permittivity, which are VASP's. The interfaces are abrupt, with no interlayer. A stack has a gap if r²SCAN gives it over 0.3 eV at its one k-point. The others are averaged in, and the barriers are unsound if they are the majority. The optical permittivity is from r²SCAN in VASP.", "check_against_measurements": {"summary": "Barriers for holes were compared with 18 photoemission values from three groups, mostly of simple oxides on GaN. A change of insulator within one group's values was 0.63 eV off, against 1.03 eV for predicting no change, but among the metal oxides alone it was hardly better than predicting no change. Barriers for electrons failed the same check (1.6 eV off, no better than no change), and oxynitrides, the interface's own dipole and the other properties are unchecked.", "properties": {"barrier for holes": {"bar": "missed, with an error in a change of 0.63 eV, where 0.5 was allowed and predicting no change gives 1.03", "least_change_taken_as_resolved": "0.65 eV"}}, "failed": {"barrier for electrons": "an error in a change of 1.63 eV, against a bar of 0.50 and 1.60 for predicting no change"}}, "known_limit": "Against 12 measured cases on GaN and SiC, ten of this method's conduction edges were within about 0.8 eV, as often high as low. MgO's was about 3 eV too low, and that of an oxide of Al and Ti 1.5 eV too high. So a change in the barrier for electrons between insulators was no better than predicting none.", "caveats": ["By our own rule, a cell is partly crystallised if its cations' strongest Bragg peak is over half a perfect crystal's. Glassy ones have 0.15 to 0.4 of it, and some lie between.", "The hybrid's gaps of these glasses can miss those of real films by about 2 eV either way. Silica's is 9.9 eV against a measured 8.9 (Afanas'ev and Stesmans, 2000), and MgO's barriers on GaN are 2.3 eV for holes and 0.1 for electrons, against a measured 1.2 and 2.8 (Supardan and colleagues, 2019)."], "against_photoemission": "This very pair wasn't compared. In the check's ZrO₂ on GaN, the insulator's conduction edge over the channel's valence edge is 0.32 eV below one group's measured value, and the barrier for holes is 0.75 eV above one group's measured value. This design may miss by another amount.", "percent_of_stacks_with_a_gap": 100.0, "channel_gap_ev": 3.154, "values": {"electron_barrier_ev": 1.963, "hole_barrier_ev": 1.107, "insulator_gap_ev": 6.225, "density_g_cm3": 4.33, "optical_permittivity": 3.728}, "standard_errors_of_sampling": {"electron_barrier_ev": 0.089, "hole_barrier_ev": 0.103, "insulator_gap_ev": 0.089, "density_g_cm3": 0.065, "optical_permittivity": 0.045}, "partly_crystallised_but_counted_with_the_rest": {"stacks": "1 of 10", "cells_of_the_glass": "0 of 6"}, "definitions": "The barrier for holes is the channel's valence edge less the insulator's, and that for electrons is the insulator's conduction edge less the channel's. By our own rule, the glass's valence edge passes over one filled level for every 20 anions, which in oxides usually puts it 0.2 to 0.7 eV under the highest, and with nitrogen can put it further. Its conduction edge passes over up to as many empty levels that are spread over fewer than ten atoms.", "run_times": ["r²SCAN and HSE06 on the channel's crystal in our DFT code (4 atoms): 11 s on 16 vCPUs (Intel Xeon).", "melt, quench and vibrations of the glass with PET-MAD, 6 runs (102 atoms): 1,764 to 1,959 s each on 4 vCPUs (AMD EPYC).", "r²SCAN relaxation of the glass in our DFT code, 6 runs (102 atoms): 129 to 312 s each on 16 vCPUs (AMD EPYC, Intel Xeon).", "levels of the glass in our DFT code, once with HSE06 and twice with dielectric-dependent PBE0, 6 runs (102 atoms): 191 to 314 s each on 16 vCPUs (AMD EPYC, Intel Xeon).", "melt and quench of the insulator on the channel with PET-MAD, 10 runs (288 atoms): 679 to 1,667 s each on 16 vCPUs (AMD EPYC, Intel Xeon).", "r²SCAN relaxation of the stack in our DFT code, 10 runs (378 atoms): 365 to 804 s each on 16 vCPUs (AMD EPYC, Intel Xeon)."]}